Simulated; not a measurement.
{"formula": "Ca2Te2O7", "space_group": "Cm", "property": "effective masses", "method": {"name": "r²SCAN without spin–orbit coupling or phonons, as the bare bands' conductivity masses, averaged over each edge's carriers at 300 K", "program": "The DFT code and BoltzTraP2 26.3.1", "known_error": "We have no test on bands as narrow as its holes', whose masses depend strongly on the functional, and whose real carriers often hop as small polarons, while in our tests the electrons' masses of 12 semiconductors were 8% off HSE06's."}, "notes": ["A carrier's mass is the harmonic mean over directions.", "The distance to the next band is the least at one k-point, among the states within 0.1 eV of the edge.", "Coordinates of k are in the reciprocal axes of the conventional cell.", "The remaining notes are on the crystal's structure and ground state.", "The gap in r²SCAN is typically 20 to 30% too narrow, by our tests."], "caution": "The crystal's structure or ground state is in some doubt; see the notes after the results.", "structure": {"cell": {"a": 7.392, "b": 8.437, "c": 5.11, "beta": 90.26}, "sites": [["Ca", "4b", 0, 0.2255, 0], ["Te", "2a", 0.2151, 0, 0.5255], ["Te", "2a", 0.7038, 0, 0.4677], ["O", "2a", 0.0991, 0, 0.2062], ["O", "2a", 0.4375, 0, 0.3232], ["O", "2a", 0.9701, 0, 0.6762], ["O", "4b", 0.2436, 0.3367, 0.2315], ["O", "4b", 0.2705, 0.1761, 0.7262]], "relaxed_in": "r²SCAN", "starting_structure": "a calculated one from the Alexandria database"}, "values": {"electron_mass_mₑ": 1.4, "electron_masses_by_direction_mₑ": {"at 9° from [101]": 1.2, "along b": 1.5, "at 26° from c": 1.6}, "electron_density_of_states_mass_mₑ": 2.2, "effective_density_of_conduction_states_at_300_K_per_cm3": 8.3e+19, "conduction_bottom_at": "zone-boundary point k = (0.5, 0.5, 0)", "distance_to_the_next_conduction_band_eV": 1.37, "hole_mass_mₑ": 3.7, "hole_masses_by_direction_mₑ": {"at 3° from a": 2.3, "at 3° from the normal to the ab plane": 3.2, "along b": 14}, "hole_density_of_states_mass_mₑ": 5.5, "effective_density_of_valence_states_at_300_K_per_cm3": 3.3e+20, "valence_top_at": "near k = (0, 0.33, 0.5)", "distance_to_the_next_valence_band_eV": 0.34}, "ground_state": {"method": "r²SCAN", "program": "dft", "energy_above_hull_meV_per_atom": 64, "magnetic_order": "none"}, "notes_on_the_results": {"notes": ["The remaining notes are on the crystal's structure and ground state.", "The crystal's relaxation moved far from the starting structure."]}, "run_times": {"this_property": ["r²SCAN single point with band energies, 2 runs (11 atoms, 54 k-points): 14 s (bands at 1 k-point) and 21 s (bands at 97 k-points) on 4 vCPUs (AMD EPYC).", "r²SCAN single point with band energies, 4 runs (11 atoms, 54 k-points): from 13 s (bands at 232 k-points) to 19 s (bands at 283 k-points) on 16 vCPUs (AMD EPYC), summing to 62 s.", "BoltzTraP2, band interpolation and Boltzmann transport (11 atoms, 3 bands, 572 irreducible k-points): 7 s on 4 vCPUs (AMD EPYC).", "Together these used 19 vCPU-minutes."]}}